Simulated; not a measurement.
{"formula": "Ag2Al3", "space_group": "P-1", "property": "plasma frequency and Fermi velocity", "method": {"name": "r²SCAN", "program": "The DFT code and BoltzTraP2 26.3.1", "known_error": "In our tests on 28 metals, its plasma frequencies missed the measured ones by 13% in the median and were mostly too high, most of all in the magnets Fe and FeSn, at 1.7 and 2.6 times the measured."}, "notes": ["The sums over the Fermi surface are at 300 K, without spin–orbit coupling. The plasma frequency is Drude's, unscreened. All electrons are taken to have one mean free path λ, which isn't calculated. Correlations that make electrons heavier are left out."], "caution": "Some of these results are doubtful; see the notes after them.", "values": {"plasma_frequency_eV": 7.31, "rms_fermi_velocity_1e5_m_per_s": 10.3, "resistivity_times_mean_free_path_1e-16_ohm_m2": 9.91, "lowest_plasma_frequency_eV": 6.93, "highest_plasma_frequency_eV": 7.94, "resistivity_times_mean_free_path_along_best_axis_1e-16_ohm_m2": 8.61, "resistivity_times_mean_free_path_along_worst_axis_1e-16_ohm_m2": 10.7}, "structure": {"cell": {"a": 4.955, "b": 4.975, "c": 7.485, "alpha": 71.72, "beta": 69.94, "gamma": 80.19}, "sites": [["Ag", "2i", 0.1549, 0.2538, 0.4469], ["Ag", "2i", 0.2468, 0.7504, 0.7597], ["Al", "2i", 0.0433, 0.7494, 0.1535], ["Al", "2i", 0.3562, 0.2453, 0.0487], ["Al", "2i", 0.4423, 0.7475, 0.3526]], "relaxed_in": "r²SCAN", "starting_structure": "a calculated one from the Alexandria database"}, "ground_state": {"method": "r²SCAN", "program": "dft", "energy_above_hull_meV_per_atom": 54, "magnetic_order": "none"}, "notes_on_the_results": {"notes": ["The plasma frequency is 7.94 eV at 9° from c, 7.02 at 14° from the normal to the ac plane and 6.93 at 16° from the normal to the bc plane, with a root mean square of 7.31. On their own k-mesh, these sums have 0.32 states per eV and atom at the Fermi level.", "The resistivity times λ is 8.61 × 10⁻¹⁶ Ω m² at 9° from c and 10.7 across that direction, with a harmonic mean of 9.91.", "A check of the slopes at some points suggests that the interpolation makes the plasma frequency about 3% too low.", "The remaining notes are on the crystal's structure and ground state.", "Another structure of this formula, one from Alexandria in space group Immm, lies 31 meV per atom below the crystal."]}, "run_times": {"this_property": ["r²SCAN single point with band energies, 26 runs (10 atoms, 300 k-points): from 7 s (bands at 320 k-points) to 76 s (bands at 1,244 k-points) on 16 vCPUs, summing to 9.4 min.", "BoltzTraP2, band interpolation and Boltzmann transport, 3 runs (10 atoms, 6 bands): from 14 s (271 irreducible k-points) to 24 s (2,025 irreducible k-points) on 4 vCPUs (Intel Xeon), summing to 52 s.", "BoltzTraP2, band interpolation and Boltzmann transport, 2 runs (10 atoms, 6 bands): 69 s (5,446 irreducible k-points) and 12 min (16,170 irreducible k-points) on 32 vCPUs.", "Together these used 9.8 vCPU-hours."]}}